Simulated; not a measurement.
{"material": "amorphous SiO₂/largely crystalline HfO₂ with an oxide layer of 50% Nb and 50% Y", "family": "dipole layers between amorphous silica and largely crystalline hafnia", "design": {"dopant": "Nb", "codopant": "Y", "share": 50}, "added_cations_1e14_per_cm2": {"Nb": 3.63, "Y": 3.63}, "method": "Learned potentials made this structure. NEP89 quenched the two films, and PET-MAD relaxed them, and then, with every mass set to 25 u, melted the middle of the stack at 5000 K, held it at 3200 K for 4.5 ps, cooled it to 1400 K in 9 ps and then to 100 K, and relaxed it. r²SCAN at 500 eV (PAW, Γ point, dipole correction) then relaxed it for up to 12 steps, towards 0.12 eV/Å. Atoms tagged 0 stayed where the potentials put them, and those tagged 2 moved as one body. The undoped stacks' and crystalline oxides' values were calculated beforehand in the DFT code, with the same PAW files. A threshold shift is the vacuum step of a blank, which is the same stack with a layer of HfO₂, less this stack's.", "check_against_measurements": "This method missed its check: for six elements, differences between mean shifts were 0.32 V off, where 0.25 was allowed and predicting no change gives 0.44. That supports a large change's direction, and not its size. The other quantities are unchecked. No measured shift was compared for Nb. Measured with Y alone, in other stacks: −0.14 V for 0.1 nm of its oxide, and −0.22 V for 0.7 nm (Zheng et al., IEEE Transactions on Electron Devices, 2022).", "limits": "There is no silicon channel, gate metal or fixed charge, and the layer was put at the interface by hand. The potentials have no explicit long-range electrostatics. PET-MAD's energies favour large dipoles more than r²SCAN's do, so it probably exaggerates differences between layers. The slab's free faces can set its gap. The melt's height is fixed by an assumed volume for each oxide, which the added thickness mostly repeats.", "note": "This is one small glass. Its step scatters from glass to glass by 0.6 to 1.2 V, depending on the layer, so only the mean of many is a prediction. A state's shares are as the DFT code divides it among the atoms, and another division would give other shares.", "zero_of_the_shifts": "The blank only adds HfO₂ to HfO₂, which should shift nothing, yet its vacuum step lies 0.26 ± 0.05 V from that of the stack with no layer, for an unknown cause. So the zero of these shifts is unsure by about that much, and those from the blank were mostly more negative than the measured ones. This layer's mean shift is negative from the blank and positive from the stack with no layer, so the calculation doesn't show which way it moves a threshold.", "threshold_shift_of_all_cells_V": {"mean": -0.158, "standard_error": 0.061, "cells": 126, "mean_from_the_stack_with_no_layer": 0.104}, "r2SCAN": {"vacuum_step_hafnia_less_silica_eV": -1.335, "slab_gap_eV": 3.305, "highest_filled_state_shares": {"O": 0.95, "Si": 0.0, "Hf": 0.03, "Nb": 0.02, "Y": 0.01}, "lowest_empty_state_shares": {"O": 0.33, "Si": 0.01, "Hf": 0.0, "Nb": 0.65, "Y": 0.01}, "threshold_shift_V": 0.328, "largest_force_left_eV_per_angstrom": 0.725, "dopants": {"Nb": {"effective_coordination_number": 4.92, "oxygen_bond_angstrom": 1.948, "share_of_its_oxygens_on_Si": 0.32, "share_of_its_oxygens_on_Hf": 0.37}, "Y": {"effective_coordination_number": 5.0, "oxygen_bond_angstrom": 2.275, "share_of_its_oxygens_on_Si": 0.42, "share_of_its_oxygens_on_Hf": 0.37}}, "Si_O_Si_bridges": 44, "oxygens_on_one_Si": 9, "O_O_bonds": 0}, "structure_from_the_learned_potentials": {"cell_angstrom": [10.5, 10.5, 29.0], "elements": "O Si O Si O O O O O O Si O Si O O O O Si O Si O O O Si O O Si O O O O Si Si Si O O Si O Si O O O O O O O Si Si Si O Si O Si Si O Si O O O O Si O Si Si O O O O O O Si O O Hf O O Hf Hf Hf Hf O Hf O O Hf O Hf Hf Hf Hf O Hf O O O Hf O O Hf Hf O O O O O O O O O O O Hf Hf O O O O O Hf O Hf Hf O Hf Hf O O O Hf O O O O O O O Hf O O O O O O O Nb O O Nb O O O Y Y O O Nb O O O O O Nb O Y O Y O O", "tags": "011100111010010010100100011001100000111000110001110100000111101111111011211212222112122221111221122112222122121211212221211211122221121111121211111111111111111111111111", "positions_angstrom": [[3.092, 1.121, 7.371], [0.774, 9.306, 10.238], [5.258, 6.056, 9.648], [6.575, 9.286, 10.806], [2.183, 6.984, 5.58], [3.866, 6.94, 7.621], [1.887, 2.167, 9.419], [10.335, 8.041, 9.803], [3.499, 1.522, 11.398], [9.058, 6.115, 8.289], [4.506, 0.386, 11.93], [5.565, 9.463, 7.213], [1.804, 0.98, 8.337], [0.323, 5.474, 10.148], [3.583, 2.873, 5.557], [0.832, 9.074, 6.219], [9.678, 2.32, 9.999], [8.568, 6.41, 6.779], [1.73, 10.045, 9.143], [7.041, 9.083, 7.775], [3.903, 4.361, 7.854], [1.77, 8.814, 11.405], [1.005, 6.893, 7.892], [4.42, 4.039, 6.34], [9.868, 6.897, 5.89], [6.499, 7.773, 11.366], [7.274, 1.421, 11.91], [9.535, 0.22, 5.211], [8.294, 2.97, 7.84], [0.95, 1.788, 11.899], [5.115, 10.018, 10.694], [8.001, 0.454, 5.743], [0.483, 0.132, 5.945], [3.167, 1.306, 5.766], [6.786, 10.088, 5.005], [8.024, 4.979, 6.156], [1.766, 5.381, 10.926], [6.092, 5.295, 11.975], [7.524, 4.524, 11.769], [7.524, 7.674, 7.021], [7.779, 2.079, 5.565], [0.487, 0.898, 7.392], [7.183, 9.052, 9.34], [8.706, 5.36, 12.423], [7.997, 10.326, 7.272], [5.934, 3.531, 6.547], [3.774, 6.914, 5.976], [8.217, 2.824, 9.489], [2.18, 2.34, 11.006], [8.191, 9.06, 17.793], [7.532, 3.424, 6.488], [4.095, 7.091, 11.889], [3.947, 5.738, 8.727], [5.308, 9.598, 5.616], [4.627, 8.132, 5.265], [0.841, 7.464, 6.368], [4.285, 0.281, 5.199], [7.187, 1.782, 10.26], [7.437, 10.202, 11.789], [10.164, 10.343, 10.764], [10.018, 1.358, 11.281], [4.343, 5.45, 5.512], [10.408, 6.603, 9.051], [5.467, 6.553, 11.191], [7.834, 4.244, 10.191], [1.635, 6.24, 12.302], [2.28, 3.909, 11.33], [2.759, 5.9, 9.781], [8.887, 1.509, 12.41], [1.712, 0.873, 5.134], [0.784, 9.235, 15.201], [3.805, 9.772, 12.889], [3.696, 3.09, 21.988], [8.699, 10.04, 19.506], [4.9, 8.084, 19.715], [8.897, 8.337, 23.942], [1.186, 8.497, 18.579], [10.194, 3.086, 23.571], [2.282, 8.338, 22.47], [4.946, 3.086, 23.572], [6.417, 10.086, 22.18], [6.283, 4.441, 17.876], [5.756, 10.358, 18.968], [8.946, 6.585, 21.985], [1.54, 1.365, 18.631], [8.896, 1.339, 23.942], [10.194, 6.585, 23.57], [10.195, 10.085, 23.571], [7.531, 1.336, 22.467], [1.098, 4.682, 18.654], [0.876, 8.526, 16.646], [3.987, 3.252, 19.856], [6.687, 5.136, 15.992], [8.946, 10.085, 21.985], [3.648, 8.339, 23.946], [6.322, 8.252, 18.243], [7.583, 4.747, 20.378], [3.647, 4.843, 23.946], [2.281, 4.839, 22.471], [3.575, 6.559, 19.865], [7.46, 6.428, 18.241], [0.838, 4.836, 23.993], [3.647, 1.339, 23.945], [8.897, 4.838, 23.943], [1.169, 6.588, 22.182], [0.144, 5.108, 17.043], [8.947, 3.086, 21.984], [6.09, 8.335, 23.99], [0.121, 2.709, 19.11], [6.419, 3.086, 22.182], [8.125, 1.204, 17.974], [4.945, 10.085, 23.572], [8.788, 5.204, 16.26], [7.585, 8.373, 20.271], [6.09, 1.336, 23.993], [9.092, 6.898, 15.211], [1.168, 3.086, 22.183], [1.168, 10.088, 22.182], [7.532, 4.836, 22.467], [8.022, 1.322, 20.409], [2.281, 1.338, 22.471], [8.688, 6.54, 19.871], [9.109, 3.657, 15.156], [7.531, 8.337, 22.467], [3.982, 9.935, 19.88], [2.064, 6.578, 18.53], [2.917, 1.351, 20.245], [3.696, 10.088, 21.987], [4.945, 6.586, 23.571], [6.417, 6.586, 22.18], [3.697, 6.589, 21.986], [10.071, 5.059, 19.852], [2.619, 10.034, 18.404], [0.839, 8.337, 23.994], [4.568, 5.068, 14.539], [4.193, 0.972, 16.877], [8.736, 3.128, 19.775], [5.038, 6.935, 17.192], [10.05, 7.984, 19.539], [0.839, 1.336, 23.995], [2.624, 3.198, 18.368], [6.09, 4.835, 23.993], [2.523, 4.803, 20.4], [2.482, 8.395, 20.354], [5.07, 6.678, 15.288], [6.024, 2.75, 16.51], [0.918, 8.22, 13.921], [2.829, 8.102, 12.857], [7.372, 0.767, 15.549], [0.127, 10.439, 19.026], [6.425, 7.621, 14.539], [7.896, 9.011, 15.476], [5.708, 3.292, 14.373], [9.909, 10.12, 15.181], [7.13, 3.127, 12.551], [2.874, 1.237, 15.681], [3.499, 7.589, 14.566], [3.634, 2.32, 14.467], [8.208, 3.888, 17.929], [5.999, 9.501, 16.638], [5.642, 2.676, 18.957], [6.316, 0.942, 17.224], [4.833, 5.086, 19.271], [9.312, 1.706, 16.025], [2.11, 10.186, 14.959], [10.189, 6.388, 13.416], [5.725, 1.235, 12.662], [1.215, 1.68, 16.616]]}, "structure_after_r2SCAN": {"cell_angstrom": [10.5, 10.5, 29.0], "elements": "O Si O Si O O O O O O Si O Si O O O O Si O Si O O O Si O O Si O O O O Si Si Si O O Si O Si O O O O O O O Si Si Si O Si O Si Si O Si O O O O Si O Si Si O O O O O O Si O O Hf O O Hf Hf Hf Hf O Hf O O Hf O Hf Hf Hf Hf O Hf O O O Hf O O Hf Hf O O O O O O O O O O O Hf Hf O O O O O Hf O Hf Hf O Hf Hf O O O Hf O O O O O O O Hf O O O O O O O Nb O O Nb O O O Y Y O O Nb O O O O O Nb O Y O Y O O", "tags": "011100111010010010100100011001100000111000110001110100000111101111111011211212222112122221111221122112222122121211212221211211122221121111121211111111111111111111111111", "positions_angstrom": [[3.092, 1.121, 7.371], [0.723, 9.343, 10.17], [5.189, 6.051, 9.73], [6.516, 9.153, 10.818], [2.183, 6.984, 5.58], [3.866, 6.94, 7.621], [1.723, 2.193, 9.377], [10.308, 8.065, 9.758], [3.366, 1.295, 11.102], [9.058, 6.115, 8.289], [4.384, 0.28, 11.844], [5.565, 9.463, 7.213], [1.804, 0.98, 8.337], [0.32, 5.45, 10.117], [3.583, 2.873, 5.557], [0.832, 9.074, 6.219], [9.579, 2.511, 10.142], [8.568, 6.41, 6.779], [1.74, 10.034, 9.104], [7.041, 9.083, 7.775], [3.903, 4.361, 7.854], [1.718, 8.872, 11.349], [1.005, 6.893, 7.892], [4.42, 4.039, 6.34], [9.868, 6.897, 5.89], [6.513, 7.643, 11.384], [7.186, 1.328, 11.845], [9.535, 0.22, 5.211], [8.294, 2.97, 7.84], [0.887, 1.817, 11.908], [5.0, 9.763, 10.739], [8.001, 0.454, 5.743], [0.483, 0.132, 5.945], [3.167, 1.306, 5.766], [6.786, 10.088, 5.005], [8.024, 4.979, 6.156], [1.777, 5.312, 10.853], [5.906, 5.187, 12.044], [7.348, 4.451, 11.637], [7.524, 7.674, 7.021], [7.779, 2.079, 5.565], [0.487, 0.898, 7.392], [7.144, 9.025, 9.348], [8.627, 5.259, 12.086], [7.997, 10.326, 7.272], [5.934, 3.531, 6.547], [3.774, 6.914, 5.976], [8.119, 2.794, 9.461], [2.122, 2.286, 10.946], [8.126, 8.759, 17.213], [7.532, 3.424, 6.488], [4.007, 7.183, 11.954], [3.947, 5.738, 8.727], [5.308, 9.598, 5.616], [4.627, 8.132, 5.265], [0.841, 7.464, 6.368], [4.285, 0.281, 5.199], [7.231, 1.593, 10.185], [7.325, 10.096, 11.843], [10.12, 10.434, 10.627], [9.953, 1.394, 11.274], [4.343, 5.45, 5.512], [10.402, 6.606, 9.046], [5.335, 6.535, 11.294], [7.426, 4.154, 10.031], [1.675, 6.101, 12.259], [2.333, 3.845, 11.256], [2.722, 5.905, 9.728], [8.824, 1.397, 12.451], [1.712, 0.873, 5.134], [0.3, 8.891, 14.658], [3.701, 9.934, 13.061], [3.647, 2.792, 21.312], [8.728, 9.737, 18.827], [4.914, 7.86, 19.332], [8.848, 8.039, 23.267], [1.151, 8.208, 17.959], [10.144, 2.787, 22.895], [2.233, 8.04, 21.794], [4.896, 2.788, 22.897], [6.368, 9.788, 21.505], [6.163, 3.919, 17.384], [5.658, 10.056, 18.336], [8.897, 6.287, 21.309], [1.503, 1.058, 17.74], [8.847, 1.041, 23.267], [10.144, 6.287, 22.895], [10.146, 9.787, 22.896], [7.481, 1.038, 21.791], [1.04, 4.436, 18.003], [0.557, 8.311, 16.119], [3.792, 2.909, 19.203], [6.342, 4.879, 15.591], [8.896, 9.787, 21.31], [3.598, 8.041, 23.27], [6.304, 7.993, 17.79], [7.576, 4.451, 19.703], [3.598, 4.544, 23.271], [2.232, 4.541, 21.795], [3.659, 6.291, 19.071], [7.451, 6.144, 17.633], [0.788, 4.538, 23.317], [3.598, 1.041, 23.27], [8.848, 4.54, 23.268], [1.119, 6.29, 21.506], [-0.139, 5.204, 16.636], [8.898, 2.788, 21.309], [6.041, 8.037, 23.315], [0.079, 2.448, 18.23], [6.37, 2.787, 21.506], [7.96, 0.836, 17.159], [4.896, 9.787, 22.896], [8.48, 5.15, 15.91], [7.574, 8.052, 19.635], [6.04, 1.038, 23.318], [8.746, 6.708, 14.705], [1.119, 2.788, 21.508], [1.119, 9.79, 21.507], [7.482, 4.538, 21.792], [8.052, 1.051, 19.683], [2.231, 1.039, 21.795], [8.735, 6.242, 19.228], [9.209, 3.779, 14.627], [7.481, 8.039, 21.792], [3.886, 9.645, 19.238], [2.045, 6.304, 17.832], [2.78, 1.046, 19.541], [3.647, 9.789, 21.311], [4.895, 6.287, 22.895], [6.368, 6.288, 21.504], [3.648, 6.291, 21.311], [10.097, 4.709, 19.339], [2.594, 9.712, 17.7], [0.79, 8.038, 23.319], [3.964, 4.918, 14.456], [4.082, 0.525, 15.953], [8.821, 2.861, 19.158], [4.739, 6.697, 17.083], [10.041, 7.75, 18.997], [0.79, 1.037, 23.319], [2.527, 2.941, 17.633], [6.04, 4.537, 23.317], [2.453, 4.543, 19.693], [2.449, 8.087, 19.676], [4.657, 6.462, 15.135], [5.878, 2.457, 15.886], [0.472, 7.705, 13.55], [2.458, 7.994, 12.865], [7.046, 0.489, 14.798], [0.114, 10.189, 18.328], [5.986, 7.195, 14.174], [7.539, 8.716, 14.716], [5.288, 3.299, 13.932], [9.506, 9.836, 14.586], [7.069, 3.031, 12.423], [2.848, 0.66, 14.668], [3.169, 7.567, 14.585], [3.361, 2.155, 13.805], [8.095, 3.488, 17.339], [5.895, 9.109, 16.1], [5.399, 2.183, 18.277], [6.164, 0.609, 16.592], [4.833, 4.65, 18.781], [8.943, 1.528, 15.061], [1.589, 9.675, 14.064], [10.152, 5.615, 13.393], [5.581, 1.255, 12.407], [1.258, 1.142, 15.741]]}, "run_times": ["melt and quench of 2 cells with the learned potential PET-MAD, 64 runs (168 atoms): 2,430 to 6,181 s each on 4 vCPUs (AMD EPYC, Intel Xeon).", "r²SCAN relaxation, 128 runs (168 atoms): 105 to 1,023 s each on 16 vCPUs (AMD EPYC, Intel Xeon).", "HSE06 single point, 4 runs (168 atoms): 433 to 1,474 s each on 16 vCPUs (AMD EPYC, Intel Xeon)."]}